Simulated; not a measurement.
{"formula": "Ta2FePtSn2", "space_group": "I-42d", "property": "band gap", "method": {"name": "HSE06, without phonons or spin–orbit coupling, but for the values that name the coupling", "program": "dft", "known_error": "In our tests on eight compounds of Cr, Fe, Co or Ni without moments, HSE06's gap was always wider than the measured one, by 0.5 to 2.3 eV, about as much as it lay above plain r²SCAN's."}, "notes": ["The change that spin–orbit coupling makes to the gap is from HSE06 made self-consistent with it.", "Coordinates of k are in the reciprocal axes of the conventional cell.", "The remaining notes are on the crystal's structure and ground state.", "r²SCAN puts the magnetic metals Cr, Fe and Co too low in energy beside many of their compounds, so one that has been made can seem unstable, most of all where that element is among its competing phases."], "caution": "The crystal's structure or ground state is in some doubt; see the notes after the results.", "structure": {"cell": {"a": 6.107, "c": 12.094}, "sites": [["Ta", "8d", 0.2348, 0.25, 0.125], ["Fe", "4a", 0, 0, 0], ["Pt", "4b", 0, 0, 0.5], ["Sn", "8d", 0.7638, 0.25, 0.125]], "relaxed_in": "r²SCAN", "starting_structure": "a calculated one from the Open Quantum Materials Database"}, "values": {"band_gap_eV": 1.41, "gap_type": "indirect", "valence_top_at": "zone-boundary point k = (0.5, 0.5, 0)", "conduction_bottom_at": "Γ", "least_direct_gap_eV": 1.57, "least_direct_gap_at": "Γ", "band_gap_with_spin_orbit_eV": 1.33, "least_direct_gap_with_spin_orbit_eV": 1.51}, "ground_state": {"method": "r²SCAN", "program": "dft", "energy_above_hull_meV_per_atom": 9, "band_gap_eV": 1.0, "band_gap_with_spin_orbit_eV": 0.95, "magnetic_order": "none"}, "notes_on_the_results": {"notes": ["The remaining notes are on the crystal's structure and ground state.", "The crystal lies 9 meV per atom above another structure of this formula, one from our own calculations in space group R3m."]}, "run_times": {"this_property": ["HSE06 single point with band energies (12 atoms, 75 k-points, bands at 5 k-points): 63 s on 16 vCPUs (AMD EPYC).", "HSE06 single point (12 atoms, 16 k-points): 12 s on 16 vCPUs (AMD EPYC).", "HSE06+SOC single point (12 atoms, 16 k-points): 1.7 min on 16 vCPUs (AMD EPYC).", "Together these used 47 vCPU-minutes."]}}